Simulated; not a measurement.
{"formula": "InVO4", "space_group": "P2/c", "property": "electric field gradients and quadrupole couplings", "method": {"name": "r²SCAN", "program": "dft", "known_error": "In our tests on 74 crystals, 83 quadrupole couplings of various elements lay typically 10% from the measured ones, and within 25% four times in five, though small ones can be far off."}, "notes": ["The gradients are for atoms at rest. Vzz is the tensor's principal value of largest size. A coupling is the size of eQVzz/h, for the isotope's tabulated quadrupole moment Q (Stone, IAEA, INDC(NDS)-0833, 2021). A site's number counts its element's sites in the structure's order.", "Spin–orbit coupling is left out, which can move the gradients at and beside In. In our tests it moved some heavy elements' by next to nothing, and Bi's in Bi₂Se₃ by over half.", "The remaining notes are on the crystal's structure and ground state.", "A real form can lie above another if it is made at high pressure or temperature. DFT can also misrank two forms, as r²SCAN puts rutile above anatase, and hcp Co above bcc.", "The gap in r²SCAN is typically 20 to 30% too narrow, by our tests."], "caution": "Some of these results are doubtful; see the notes after them.", "values": {"sites": {"In": {"Vzz_1e21_V_per_m2": -7.44, "asymmetry": 0.82, "Vzz_axis": "at 34° to its shortest bond (to O)", "isotope": "115In", "quadrupole_coupling_size_MHz": 139, "highest_NQR_line_MHz": 21.8}, "V": {"Vzz_1e21_V_per_m2": -3.64, "asymmetry": 0.59, "isotope": "51V", "quadrupole_coupling_size_MHz": 4.58, "highest_NQR_line_MHz": 0.945}, "O1": {"Vzz_1e21_V_per_m2": -3.7, "asymmetry": 0.31, "isotope": "17O", "quadrupole_coupling_size_MHz": 2.29, "highest_NQR_line_MHz": 0.675}, "O2": {"Vzz_1e21_V_per_m2": 5.36, "asymmetry": 0.74, "isotope": "17O", "quadrupole_coupling_size_MHz": 3.32, "highest_NQR_line_MHz": 0.916}}}, "structure": {"cell": {"a": 4.737, "b": 5.631, "c": 4.942, "beta": 92.14}, "sites": [["In", "2e", 0, 0.2005, 0.25], ["V", "2f", 0.5, 0.681, 0.25], ["O", "4g", 0.2515, 0.1235, 0.6111], ["O", "4g", 0.2897, 0.4033, 0.0441]], "relaxed_in": "r²SCAN", "starting_structure": "a calculated one from the Materials Project"}, "ground_state": {"method": "r²SCAN", "program": "dft", "energy_above_hull_meV_per_atom": 57, "magnetic_order": "none"}, "notes_on_the_results": {"notes": ["By Löwdin's projections, In's p orbital along the axis of Vzz holds 0.40 electrons, and the two across it 0.38 each on average. These counts move charge from anions to cations, so they compare only between sites with like neighbours, and to about 0.03 electron. So small an imbalance says little about the gradient.", "Where the asymmetry is near 1, Vzz's sign and axis say little.", "The remaining notes are on the crystal's structure and ground state.", "The crystal lies 57 meV per atom above another structure of this formula, a measured one (COD 2106117) in space group Cmcm."]}, "run_times": {"this_property": ["r²SCAN single point with electric field gradients (12 atoms, 300 k-points): 26 s on 4 vCPUs (Intel Xeon).", "r²SCAN single point (12 atoms, 300 k-points): 27 s on 4 vCPUs (AMD EPYC).", "Together these used 3.5 vCPU-minutes."]}}